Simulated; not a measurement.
{"formula": "KMgF3", "space_group": "Pm-3m", "property": "doping limits", "method": {"name": "r²SCAN supercells of the charged native defects, at one k-point, corrected for their size, and set against HSE06's band edges", "program": "VASP 6.6.1, with our DFT code for the band edges and the permittivity, and pydefect 0.10.1 for the correction", "known_error": "Where two crystals' limits differed by 0.75 eV or more, the one with the lower value had reached the higher measured carrier density in 26 of 26 p-type pairs, mostly against three oxides, and 36 of 47 n-type ones, and in wide gaps the limits can be too hopeful by 0.7 eV or more."}, "notes": ["The limits are from vacancies of K, Mg and F; interstitial K, Mg and F; the antisites F on K, F on Mg, K on F, Mg on F, Mg on K and K on Mg. Net charges are in brackets, with any spin. With its electrons paired, each is taken at its usual charges, or, if it has none, at growing charges of both signs, up to one that is too great for it, and beyond 4 only as far as its ions' full charges lead. Unpaired electrons are tried where one of those states has a level for them. A listed state needn't be the defect's stable one anywhere in the gap, and at a high charge may include carriers that the host traps beside it. The supercell has 60 atoms, and its images lie 9.8 Å apart. There, at one mean-value k-point, away from Γ, VASP relaxed 57 defect structures with PBEsol, and then, with r²SCAN, each defect's best at each charge that it held. A relaxation stops, often at its first step in the second functional, once it is predicted to gain under 4 meV more in the first or 8 meV in the second, and that gain is counted. One that runs out of steps may have up to 50 meV left. The size correction (after Kumagai and Oba) uses a static permittivity of 6.2.", "A limit is the Fermi level at which the first of these native defects costs nothing, and says nothing of whether a dopant dissolves or is shallow. The growth may be as rich in F as the element is at 0 K, and isn't limited by the hot gas.", "The remaining notes are on the crystal's structure and ground state.", "The gap of a halide in r²SCAN is typically 25 to 35% too narrow, by our tests."], "caution": "Some of these results are doubtful; see the notes after them.", "structure": {"cell": {"a": 3.981}, "sites": [["K", "1a", 0, 0, 0], ["Mg", "1b", 0.5, 0.5, 0.5], ["F", "3c", 0, 0.5, 0.5]], "relaxed_in": "r²SCAN", "starting_structure": "a measured one from the Crystallography Open Database"}, "values": {"host_band_gap_eV": 9.61, "p_type_limit_above_valence_band_eV": -0.3, "n_type_limit_below_conduction_band_eV": 0.92, "growth_for_these_limits": "the best for each doping", "are_only_lower_bounds": true}, "ground_state": {"method": "r²SCAN", "program": "our DFT code", "energy_above_hull_meV_per_atom": 0, "magnetic_order": "none"}, "notes_on_the_results": {"notes": ["Aligned by the mean electrostatic potential, HSE06's valence-band top lies 1.09 eV below r²SCAN's, and its conduction-band bottom 0.22 eV above r²SCAN's, whose gap is 8.30 eV with the supercell's settings. The chemical potentials are bounded by the crystal's competing phases, calculated in our DFT code with r²SCAN at 0 K. Any lower form of its own formula is ignored.", "p-type limit: −0.30 eV, counted from the valence-band top into the gap, and so inside the band. Only with the Fermi level there would the F vacancy (+) cost nothing. In a gap this wide, the error in that edge leaves it open whether p-type doping is hindered. This is in the growth that favours p-type doping most, with chemical potentials, counted from the elements at 0 K, of −6.28 eV for K, −11.60 eV for Mg and 0.00 eV for F, in equilibrium with F₂ and solid KF₃ (structure by analogy).", "In that growth, with the Fermi level at the valence-band top, the formation energies, in the order in which the donors would pin it, are 0.30 eV for the F vacancy (+), 0.52 eV for interstitial F (+), 1.09 eV for Mg on K (+), 3.06 eV for interstitial Mg (2+), 3.46 eV for K on F (2+), 5.22 eV for Mg on F (3+), 2.85 eV for F on Mg (+), 4.16 eV for interstitial K (+), 9.85 eV for Mg on F (2+, spin 1/2), 10.63 eV for interstitial Mg (+, spin 1/2), 12.37 eV for K on F (+, spin 1/2) and 15.46 eV for Mg on F (+). Around the F vacancy (+), its 2 nearest Mg (at first 1.99 Å away) move about 0.2 Å outwards.", "n-type limit: 0.92 eV, counted from the conduction-band bottom into the gap. With the Fermi level there, the K vacancy (−) costs nothing. This is in the growth that favours n-type doping most, with chemical potentials, counted from the elements at 0 K, of 0.00 eV for K, 0.00 eV for Mg and −5.96 eV for F, in equilibrium with elemental K and elemental Mg.", "In that growth, with the Fermi level at the conduction-band bottom, the formation energies, in the order in which the acceptors would pin it, are −0.92 eV for the K vacancy (−), −0.94 eV for the Mg vacancy (2−), 0.29 eV for the F vacancy (−), 0.60 eV for F on K (2−), 0.93 eV for K on Mg (−), 1.14 eV for interstitial F (−), 4.03 eV for F on Mg (3−), 8.29 eV for Mg on F (3−), 6.58 eV for F on Mg (2−, spin 1/2), 7.25 eV for Mg on F (2−, spin 1/2), 5.77 eV for F on K (−, spin 1/2), 6.09 eV for the Mg vacancy (−, spin 1/2), 7.48 eV for Mg on F (−) and 12.18 eV for F on Mg (−). Where a defect costs more at a greater charge, by these energies it never takes that charge with the Fermi level in the gap. For a lower form of F on Mg (3−) and a lower form of Mg on F (−) there is only a rough estimate from PBEsol, by which each would pin the Fermi level later. Around the K vacancy (−), its 12 nearest F (at first 2.81 Å away) move about 0.05 Å outwards.", "HSE06 often falls short in a gap this wide. DD-RSH-CAM, a hybrid whose exact exchange follows the crystal's screening in r²SCAN, puts the band edges 14.0 eV apart, by our DFT code and without spin–orbit coupling. With its edges in place of HSE06's, the same defects would give a p-type limit of 2.99 eV and an n-type limit of 2.05 eV. That can't be trusted across so large a difference, but the limits from HSE06 are probably too hopeful.", "F on K (2+), F on K (+), F on Mg (3+), F on Mg (2+), K on F (4+) and K on F (3+) are left out, since each doesn't hold that charge here, and takes electrons from the valence band or from distant atoms. F on K (4−), F on K (3−), K on F (2−) and K on F (−) are left out, since each doesn't hold that charge here, and gives electrons to the conduction band or to distant atoms. Whether a defect holds a charge was tested only in PBEsol or r²SCAN, so a state that is left out might be held with the Fermi level between r²SCAN's band edge and HSE06's. The p-type limit lies beyond r²SCAN's own band edge, so such a state could pin the Fermi level sooner. A hole or an electron in a wide orbital that is made of a band's own states is taken to move with that band's edge from r²SCAN to HSE06. The formation energies above include that change, which is 0.22 eV for K on F (+, spin 1/2).", "A self-trapped hole in the perfect crystal, which isn't counted here, costs nothing with the Fermi level 1.33 eV above the valence-band top, so by this method it pins the Fermi level there first."]}, "run_times": {"this_property": ["Our DFT code, r²SCAN single point (5 atoms, 128 k-points): 5 s on 4 vCPUs (AMD EPYC).", "Our DFT code, HSE06 single point with band energies (5 atoms, 5×5×5 k-mesh, bands at 1 k-point): 14 s on 16 vCPUs (AMD EPYC).", "Our DFT code, r²SCAN single point with band energies (5 atoms, 250 k-points, bands at 4 k-points): 5 s on 4 vCPUs (AMD EPYC).", "Our DFT code, r²SCAN DFPT Γ-point phonons, permittivity and Born charges with their ground state (5 atoms, 128 k-points, further k-points of its own for the field's response): 13 s on 4 vCPUs (AMD EPYC).", "pydefect, finite-size charge corrections, 83 runs: 2 to 3 s each on 4 vCPUs, summing to 3.2 min.", "Our DFT code, r²SCAN DFPT permittivity and Born charges with their ground state (5 atoms, 128 k-points, further k-points of its own for the field's response): 8 s on 4 vCPUs (AMD EPYC).", "Our DFT code, RPA@r²SCAN dielectric matrix at one q-point with its ground state (5 atoms, 2×2×2 k-mesh, 566 empty bands, 150 eV screening cutoff): 3 s on 4 vCPUs (AMD EPYC).", "Our DFT code, DD-RSH-CAM single point (5 atoms, 5×5×5 k-mesh): 5 s on 16 vCPUs (AMD EPYC).", "Our DFT code, DD-RSH-CAM's screened stand-in single point with band energies (5 atoms, 5×5×5 k-mesh, bands at 1 k-point): 9 s on 16 vCPUs (AMD EPYC).", "Its runs, timed or not, include those on the perfect crystal, and any on an element, but not those behind its hull of competing phases."]}}